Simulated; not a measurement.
{"formula": "LaCoPdAs2", "space_group": "P4/nmm", "property": "electric field gradients and quadrupole couplings", "method": {"name": "r²SCAN", "program": "dft", "known_error": "In our tests on 74 crystals, 83 quadrupole couplings of various elements lay typically 10% from the measured ones, and within 25% four times in five, though small ones can be far off."}, "notes": ["The gradients are for atoms at rest. Vzz is the tensor's principal value of largest size. A coupling is the size of eQVzz/h, for the isotope's tabulated quadrupole moment Q (Stone, IAEA, INDC(NDS)-0833, 2021). A site's number counts its element's sites in the structure's order."], "caution": "Some of these results are doubtful; see the notes after them.", "values": {"sites": {"La": {"Vzz_1e21_V_per_m2": -1.21, "asymmetry": 0.0, "isotope": "139La", "quadrupole_coupling_size_MHz": 6.03, "highest_NQR_line_MHz": 1.29}, "Co": {"Vzz_1e21_V_per_m2": -4.39, "asymmetry": 0.0, "isotope": "59Co", "quadrupole_coupling_size_MHz": 44.6, "highest_NQR_line_MHz": 9.56}, "Pd": {"Vzz_1e21_V_per_m2": null}, "As1": {"Vzz_1e21_V_per_m2": -7.85, "asymmetry": 0.0, "Vzz_axis": "along c", "isotope": "75As", "quadrupole_coupling_size_MHz": 59.0, "highest_NQR_line_MHz": 29.5}, "As2": {"Vzz_1e21_V_per_m2": 1.13, "asymmetry": 0.0, "Vzz_axis": "along c (towards a neighbouring Co)", "isotope": "75As", "quadrupole_coupling_size_MHz": 8.5, "highest_NQR_line_MHz": 4.25}}}, "structure": {"origin_choice": 2, "cell": {"a": 4.311, "c": 9.621}, "sites": [["La", "2c", 0.25, 0.25, 0.2575], ["Co", "2c", 0.25, 0.25, 0.6027], ["Pd", "2a", 0.75, 0.25, 0], ["As", "2b", 0.75, 0.25, 0.5], ["As", "2c", 0.25, 0.25, 0.8461]], "relaxed_in": "r²SCAN", "starting_structure": "a guess, made by putting other elements into another crystal's structure, and relaxing or resizing it with learned potentials"}, "ground_state": {"method": "r²SCAN", "program": "dft", "energy_above_hull_meV_per_atom": 0, "magnetic_order": "none"}, "notes_on_the_results": {"notes": ["In 10²¹ V/m², Vzz comes out as +0.46 (asymmetry 0.00) at Pd. That isn't given as a value, since it's what is left of large parts that cancel, on which our codes have disagreed.", "By Löwdin's projections, As1's p orbital along the axis of Vzz holds 1.31 electrons, and the two across it 1.16 each on average; As2's p orbital along the axis of Vzz holds 1.23 electrons, and the two across it 1.26 each on average. These counts move charge from anions to cations, so they compare only between sites with like neighbours, and to about 0.03 electron. In our tests an imbalance of under 0.2 electron followed the gradient poorly.", "At La and Co, a coarser mesh of k-points may change the gradient by up to a quarter, or by 0.04 × 10²¹ V/m² where it is small."]}, "run_times": {"this_property": ["r²SCAN single point with electric field gradients (10 atoms, 2,250 k-points): 28 s on 16 vCPUs (AMD EPYC).", "r²SCAN single point with electric field gradients (10 atoms, 1,024 k-points): 45 s on 4 vCPUs (AMD EPYC).", "r²SCAN single point (10 atoms, 486 k-points): 33 s on 4 vCPUs (AMD EPYC).", "Together these used 13 vCPU-minutes."]}}